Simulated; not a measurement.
{"step": "Me-amd* → CH3CNCH3* + CH3N*", "abbreviations": {"Me-amd": "N,N'-dimethylacetamidinate, C4H9N2"}, "face": "CoSi₂(110)", "about": "Part of a network of reactions for the thermal atomic layer deposition of CoSi2 on itself. The slab was cut from the crystal at rev-vdW-DF2's lattice (a = 5.349 Å), and is 7.6 Å thick, with its lowest 60% of atoms held and Co and Si outermost. In rev-vdW-DF2 its surface energy is 16% above that of the lowest face that was tried, (111), at chemical potentials midway between those of the film's equilibria with its two neighbouring solids. In rev-vdW-DF2's tests of this slab with Cl, CO and an adatom, a finer k-mesh than the energies' moved an energy of adsorption by up to 0.03 eV (1.8%), a wider cell (where the site was the same) by 0.02 eV (1.3%), and more held layers by 0.03 eV (1.8%), where the percentages are of those energies' mean size.", "method": "Plane-wave PAW DFT in our DFT code. rev-vdW-DF2 made the structures and vibrations, from starts that learned potentials proposed, and r²SCAN+rVV10, optB88-vdW and RPBE are single points on those structures. optB88-vdW is close kin to rev-vdW-DF2, so their agreement shows little, and RPBE has no dispersion, so it binds large fragments too weakly. A star marks what is adsorbed. Each fragment is alone in its cell on a clean face, where a film that grows is crowded and rough. Energies are electronic, with no zero-point energy unless they say so. The slab is Co30Si60, with its lowest 54 atoms held, in a cell of 1.21 nm² by 25 Å, with a dipole correction. Its k-mesh is 2×2 shifted for structures and 3×3 shifted for energies, which are extrapolated from a Gaussian smearing of 0.2 eV. Each energy had a search for lower electronic states. rev-vdW-DF2's also tested for a magnet, and the other methods have spin only where it found one. Wavenumbers are with the slab held still, so by the reduced mass the stretch of a bond to one of its atoms is too low, by up to about half where that atom is much the lighter. Reactants and products are each at their lowest found, and apart, from runs that aren't among those timed here. Atoms count as bonded within 1.22 times the sum of their covalent radii plus 0.1 Å, and hollows of different stacking aren't told apart.", "search": "The learned potential PET-MAD began 18 scans and 40 guesses with the bonds half made, and refined the lowest, which it also tried at 24 other places. Another learned potential climbed from 32 copies of the lowest tops. DFT tried 4 of the lowest paths, and a lower one may exist. Moves between sites and conformers are taken to be faster than the step. One calculator jumped between all these structures, which is the likely cause of any warning on its trajectory's energy.", "known_errors": ["Against 15 barriers of small molecules on Ru, Rh, Ir and NiAl, derived from measurements (three are those of functionals that match molecular beams, one of them RPBE), the mean absolute error was 0.41 eV (46% of the mean size) in rev-vdW-DF2, 0.50 (55%) in r²SCAN+rVV10, 0.35 (39%) in optB88-vdW and 0.16 (18%) in RPBE. On average rev-vdW-DF2 put the 7 from the gas 0.56 eV (77%) too low, the 5 splittings on the surface 0.29 eV (31%) too low and the 3 recombinations 0.28 eV (22%) too high. In rev-vdW-DF2, 29 differences between them of over 0.2 eV (0.87 on average) were 58% off, and 86% had the right sign. So rev-vdW-DF2 missed our pass mark (0.2 eV and 25%, with differences under 50% off and 85% right in sign). RPBE met it. Trends between faces are barely tested. No measured case had a halogen, a precursor or a large ligand, or was on Mo or a silicide.", "A random 162 steps were searched again on PET-MAD alone, about three times as hard and from another seed. In rev-vdW-DF2 its top was over 0.1 eV lower (about 14% of a typical barrier) in 24, and that much higher in 11. Only 10 of the lower ones were converged saddles that lead to the products, and those were at most 0.5 eV lower.", "As a test of the program alone, VASP made r²SCAN+rVV10 single points on the same structures for 1099 steps of smaller fragments without spin. Its barriers differed from our DFT code's by a mean 0.004 eV (0.6% of their mean size), and by at most 0.03."], "outcome": "The top is a saddle that was converged on DFT's forces, with a negative curvature along its mode. DFT relaxations from its two sides gave the structures before and after it. Those could stop at 0.05 eV/Å, so either may be a shelf and no true minimum.", "top_above_the_reactants_eV": {"rev-vdW-DF2": 0.71, "r²SCAN+rVV10": 0.72, "optB88-vdW": 0.75, "RPBE": 1.02, "range": "0.31 eV, 39% of their mean size (0.04 eV without RPBE)"}, "reaction_energy_eV": {"rev-vdW-DF2": -0.64, "r²SCAN+rVV10": -0.71, "optB88-vdW": -0.73, "RPBE": -0.65, "range": "0.09 eV, 13% of their mean size (0.09 eV without RPBE)", "signs": "agree"}, "rates": {"about": "By transition-state theory, at kT/h over the highest in free energy of the top and the two sides, with no tunnelling, diffusion or count of equivalent paths. Where two fragments meet, a constant is per site, and is to be multiplied by both coverages. The adsorbate's atoms vibrate harmonically on a rigid slab, with imaginary modes and those under 50 cm⁻¹ raised to that, which understates the entropy of what is loosely bound.", "°C": [200, 300, 400], "forward": {"rev-vdW-DF2_zero_point_change_to_the_top_eV": -0.1, "rev-vdW-DF2_prefactor_over_the_top_at_300_°C_per_s": "1.2e+12", "log10_rate_constant_per_s": {"rev-vdW-DF2": [5.5, 6.7, 7.5], "r²SCAN+rVV10": [5.4, 6.6, 7.4], "optB88-vdW": [5.1, 6.4, 7.3], "RPBE": [2.2, 4.0, 5.2], "range": [3.3, 2.7, 2.3], "range_without_RPBE": [0.4, 0.3, 0.2]}}, "backward": {"rev-vdW-DF2_zero_point_change_to_the_top_eV": -0.02, "rev-vdW-DF2_prefactor_over_the_top_at_300_°C_per_s": "1.8e+11", "log10_rate_constant_per_s": {"rev-vdW-DF2": [-2.9, -0.5, 1.3], "r²SCAN+rVV10": [-3.7, -1.1, 0.7], "optB88-vdW": [-4.2, -1.5, 0.4], "RPBE": [-6.3, -3.3, -1.1], "range": [3.4, 2.8, 2.4], "range_without_RPBE": [1.3, 1.0, 0.9]}}}, "in_rev-vdW-DF2": {"apart": {"Me-amd*": "N to 1 Co; N to 1 Si", "CH3CNCH3*": "C to 1 Si; N to 1 Si", "CH3N*": "N to 2 Si"}, "along_the_path": {"before": {"eV_against_the_top_on_the_structures_mesh": -0.15, "parting_C6–N11_Å": 1.53, "bonded": "N to 2 Si (×2); C to 1 Co"}, "top": {"eV_against_the_top_on_the_structures_mesh": 0.0, "parting_C6–N11_Å": 1.8, "bonded": "N to 1 Si; C to 1 Co and 1 Si; N to 2 Si"}, "after": {"eV_against_the_top_on_the_structures_mesh": -1.15, "parting_C6–N11_Å": 3.21, "bonded": "N to 1 Si; C to 1 Co and 1 Si; N to 2 Si"}}, "at_the_top": {"bonds_to_the_slab_Å": {"N5–Si(s)": [1.8], "C6–Co(s)": [2.01], "C6–Si(s)": [2.43], "N11–Si(s)": [1.85, 1.92]}, "own_bonds_Å": {"C1–N5": 1.46, "N5–C6": 1.41, "C6–C7": 1.52, "C6–N11": 1.8, "N11–C12": 1.48}, "bader_charge_e": -1.85, "bader_charges_e": {"C1": 0.32, "N5": -1.4, "C6": 0.28, "C7": 0.03, "N11": -1.52, "C12": 0.29}, "work_function_eV": {"clean": 5.09, "with_it": 4.22}, "d_band_centre_of_the_bonded_atoms_when_clean_eV": -1.17, "largest_move_of_a_slab_atom_Å": 0.26, "wavenumbers_cm-1": "307i 100 124 139 153 167 191 233 267 273 339 346 365 436 487 515 663 841 979 994 1027 1052 1082 1101 1108 1160 1190 1343 1387 1395 1414 1420 1426 1437 1443 1449 2907 2917 2921 2964 2983 2986 2993 3019 3032", "structure_Å": "C1 0.00 0.00 2.67; H2 0.97 -0.37 3.04; H3 -0.75 -0.06 3.47; H4 0.13 1.06 2.40; N5 -0.41 -0.74 1.47; C6 -0.66 -2.12 1.51; C7 -1.28 -2.63 2.80; H8 -2.23 -2.10 2.94; H9 -0.65 -2.44 3.69; H10 -1.50 -3.71 2.76; N11 0.83 -3.12 1.30; C12 1.30 -3.84 2.50; H13 1.65 -3.13 3.26; H14 2.14 -4.50 2.23; H15 0.51 -4.48 2.93; Si(s) -1.35 -0.21 0.04; Co(s) -1.92 -2.50 -0.01; Si(s) -0.15 -3.89 -0.07; Si(s) 2.25 -2.75 0.06"}}, "run_times": ["a search for a fragment's poses with the learned potential PET-MAD (105 atoms): 1,329 s on 16 vCPUs (Intel Xeon).", "a search for a step's saddles with the learned potential PET-MAD (105 atoms): 1,184 s on 16 vCPUs (AMD EPYC).", "rev-vdW-DF2 search for a saddle and its ends in our DFT code, with the learned potential PET-MAD choosing the steps, 2 runs (105 atoms): 953 to 976 s each on 16 vCPUs (Intel Xeon).", "rev-vdW-DF2 relaxation of a slab in our DFT code (90 atoms): 25 s on 16 vCPUs (AMD EPYC).", "rev-vdW-DF2 single point on a slab in our DFT code, with a search for lower electronic states, 3 runs (90 to 105 atoms): 59 to 470 s each on 16 vCPUs (AMD EPYC, Intel Xeon).", "r²SCAN+rVV10 single point on a slab in our DFT code, with a search for lower electronic states, 2 runs (90 to 105 atoms): 132 to 249 s each on 16 vCPUs (AMD EPYC).", "optB88-vdW single point on a slab in our DFT code, with a search for lower electronic states, 2 runs (90 to 105 atoms): 56 to 154 s each on 16 vCPUs (AMD EPYC, Intel Xeon).", "RPBE single point on a slab in our DFT code, with a search for lower electronic states, 2 runs (90 to 105 atoms): 38 to 90 s each on 16 vCPUs (AMD EPYC, Intel Xeon).", "searches for saddles and their ends with a learned potential, and not DFT (105 atoms): 20 s on one shared H100.", "rev-vdW-DF2 force constants of an adsorbate by finite differences in our DFT code, 3 runs (105 atoms): 396 to 575 s each on 16 vCPUs (AMD EPYC, Intel Xeon)."]}